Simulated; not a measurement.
{"formula": "ZnCl2", "space_group": "P4_2/nmc", "property": "orbital make-up of the electronic states", "method": {"name": "r²SCAN+rVV10, with Löwdin's projections of the states", "program": "our DFT code", "known_error": "In our tests on 61 crystals, our DFT code and VASP agreed within 0.05 eV on a centre and 1 point on a share nine times in ten, but another choice of orbitals often changes a share by 10 to 60% of itself, and typically moves a centre by 0.1 eV, or by 0.3 for an early metal's d and 0.7 for a metal's p."}, "notes": ["Our DFT code projects the states on free atoms' orbitals, made orthogonal by Löwdin's method, and our own script averages over energy, so counts and shares are approximate.", "A shell's centre is the mean energy of the middle 80% of its filled states, over all its element's atoms, and its marks are the means around their 10% and 90% points. Its count includes its share of the bonds, so a formally empty shell has one too.", "In our tests against measurement (in arXiv:1505.05245 and arXiv:2007.11150), r²SCAN put the d states of Zn and Cd 1.6 to 3.2 eV too high.", "Energies are from the valence-band top, and states are counted down to −17 eV. A shell may have gaps between its marks, so its centre is a mean and needn't be a level. Weight in a distant band can pull a mark far out, and the centre too.", "The shares of the highest filled and the lowest empty state are means over any states that are degenerate with them. Those within 0.3 eV can differ, since a flatter band nearby can outweigh that state.", "The remaining notes are on the crystal's structure and ground state.", "The gap of a halide in r²SCAN+rVV10 is typically 25 to 35% too narrow, by our tests."], "caution": "Some of these results are doubtful; see the notes after them.", "values": {"filled_shells": {"Zn 3d": {"electrons_per_atom": 10.0, "centre_eV": -5.05, "lower_mark_eV": -5.4, "upper_mark_eV": -3.6}, "Cl 3p": {"electrons_per_atom": 5.6, "centre_eV": -1.7, "lower_mark_eV": -4.4, "upper_mark_eV": -0.4}}, "shares_within_0.3_eV_of_the_valence_band_top_percent": {"Cl 3p": 94, "Zn 3d": 5}, "shares_within_0.3_eV_of_the_conduction_band_bottom_percent": {"Cl 3p": 16, "the rest": 84}, "shares_of_the_highest_filled_state_percent": {"Cl 3p": 93, "Zn 3d": 6}, "shares_of_the_lowest_empty_state_percent": {"Cl 3p": 14, "the rest": 86}}, "structure": {"origin_choice": 2, "cell": {"a": 3.661, "c": 10.553}, "sites": [["Zn", "2a", 0.75, 0.25, 0.75], ["Cl", "4d", 0.25, 0.25, 0.1222]], "relaxed_in": "r²SCAN+rVV10", "starting_structure": "a calculated one from the Materials Project"}, "ground_state": {"method": "r²SCAN+rVV10", "program": "our DFT code", "energy_above_hull_meV_per_atom": 0, "magnetic_order": "none"}, "notes_on_the_results": {"notes": ["The rest of the states lies in shells that aren't named, such as most elements' outer s, or in no orbital, as between the atoms. At the conduction-band bottom it is so large that the named shells are a poor description. Most metals' empty p shells aren't projected on, so their neighbours' counts and shares take in part of that weight."]}, "run_times": {"this_property": ["Our DFT code, r²SCAN+rVV10 single point with density of states (6 atoms, 147 k-points, 1,350-point k-mesh for the density of states): 6 s on 16 vCPUs (AMD EPYC)."]}}